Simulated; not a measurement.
{"formula": "MgCoGa2", "space_group": "P2_1/c", "property": "magnetic moments under pressure", "method": {"name": "r²SCAN, from cells of slightly less and more volume with the shape and atoms relaxed, at 0 K", "program": "dft", "known_error": "In our tests of r²SCAN on three strongly magnetic metals, the net moment's fall with pressure was within 12% of the measured one in two of them, but three times too small in YFe₂, and in 29 crystals whose d ln m/d ln V was 1 or more, another meta-GGA found no magnetic order in half, and typically differed by a factor of two in the rest."}, "caution": "The crystal's structure or ground state is in some doubt; see the notes after the results.", "values": {"log_moment_slope_with_log_volume": null, "hydrostatic_bulk_modulus_GPa": 98.2}, "structure": {"cell": {"a": 5.114, "b": 7.18, "c": 7.975, "beta": 125.68}, "sites": [["Mg", "4e", 0.1817, 0.0442, 0.2974], ["Co", "4e", 0.2899, 0.1044, 0.6938], ["Ga", "4e", 0.2185, 0.7207, 0.0796], ["Ga", "4e", 0.3869, 0.1412, 0.0344]], "relaxed_in": "r²SCAN", "starting_structure": "a calculated one from the Open Quantum Materials Database"}, "ground_state": {"method": "r²SCAN", "program": "dft", "energy_above_hull_meV_per_atom": 0, "magnetic_order": "antiferromagnetic", "kind_of_order_is_decided_in_this_method": false}, "notes_on_the_results": {"notes": ["With 2% less and more volume (steps of 0.02 in ln V), and the shape and atoms relaxed, in the same magnetic order, the pressure changes by +2.11 and −1.82 GPa, which is a bulk modulus of 98.2 GPa. Each 1% of volume changes a by 0.38%, b by 0.32% and c by 0.37%, and the angles too.", "The moments are lost when squeezed, so no slope is given. From the squeezed cell to the stretched one, the integral of the spin density's size is 0.000, 0.064 and 0.134 μB per atom.", "The remaining notes are on the crystal's structure and ground state.", "The magnetic order is undecided, since the lowest states are too close to rank with confidence. DFT often gives a metal weak moments that the real one lacks, so this one's may not be real."]}, "run_times": {"this_property": ["r²SCAN relaxation in a fixed cell, 8 runs (16 atoms, 400 k-points, spin-polarised): from 2.9 min (2 steps) to 9.2 min (5 steps) on 16 vCPUs (Intel Xeon), summing to 48 min."]}}